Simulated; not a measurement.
{"formula": "DyAu2Si2", "space_group": "I4/mmm", "property": "optical response and colour of a metal", "method": {"name": "r²SCAN", "program": "our DFT code", "known_error": "In our tests on 21 metals, its reflectance near 633 nm missed the measured one by 4 percentage points in the median, but by 19 to 28 in copper, TiN and AuAl₂, and in an earlier test by 38 in VN."}, "notes": ["The spectrum is that of independent particles, without local fields or spin–orbit coupling. The free electrons' damping isn't calculated, but taken as 0.1 eV. The transitions between bands are smeared by 0.1 eV, and their lifetimes, which would smooth peaks and dips, are left out.", "A reflectance is a flat surface's at normal incidence, and the colour is that of its mirror reflection in daylight. They and ε are means over polarisations. The film is free-standing and has that mean ε, and the sunlight is AM1.5G. The sphere is far smaller than the wavelength, and a value for a range is a mean over photon energy. The dip is the lowest clear local minimum from 390 to 750 nm, and its place is only rough.", "r²SCAN puts the filled d bands of Au too high, so any transitions from them begin too low, in a true metal by some tenths of an eV. The 4f electrons of Dy are held in the core, so every transition from or to them is missing.", "The lowest plasmon is taken as the first energy at which ε₁ rises through zero with an ε₂ under 2, or under 5 if that zero is sharp. The strongest peak of energy loss can lie far higher. Over 8 eV ε₁ often grazes zero, so the plasmon can be many eV wide, and another zero could have counted. Its energy hasn't been tested against measurement.", "The remaining notes are on the crystal's structure and ground state.", "Dy is calculated as trivalent, with its 4f electrons held in the core, so their moment and levels are left out. Its PAW file is pslibrary's, regenerated with an added f projector that was set by agreement with VASP.", "The ground state's values with spin–orbit coupling are our DFT code's without it, plus the changes that VASP finds in r²SCAN, since our DFT code can't add it with our PAW files that hold 4f electrons in the core."], "values": {"unscreened_plasma_energy_of_free_electrons_eV": 5.06, "polarisation_of_plasmon_and_onset": "none, as they are those of the mean ε", "lowest_plasmon_eV": 15.46, "interband_onset_eV": null, "reflectance_percent": {"450 nm": 50, "550 nm": 50, "633 nm": 47, "650 nm": 47}, "permittivity_at_633_nm": {"ε1": 4.6, "ε2": 16}, "dip_in_reflectance": {"wavelength_nm": 630, "reflectance_percent": 47}, "interband_ε2": {"0.5 eV": 5.5, "0.75 eV": 26, "1 eV": 28, "1.25 eV": 27, "1.5 eV": 22, "2 eV": 16, "3 eV": 18, "5 eV": 7.1}, "colour_CIELAB": {"L*": 76, "a*": -1, "b*": -1, "C*": 2}, "sunlight_absorbed_by_an_opaque_piece_percent": 45, "daylight_through_a_10_nm_film_percent": 24, "width_of_hyperbolic_range_eV": 0.0, "absorption_of_a_small_sphere_in_water_um2_per_um3": {"400 to 700 nm": 13, "700 to 1350 nm": 6.1}, "mean_interband_ε2_from_800_to_2500_nm": 24}, "structure": {"cell": {"a": 4.24, "c": 10.166}, "sites": [["Dy", "2a", 0, 0, 0], ["Au", "4d", 0, 0.5, 0.25], ["Si", "4e", 0, 0, 0.3876]], "relaxed_in": "r²SCAN", "starting_structure": "a measured one from the Crystallography Open Database"}, "ground_state": {"method": "r²SCAN", "program": "our DFT code", "energy_above_hull_meV_per_atom": 7, "magnetic_order_without_4f_moments": "none"}, "notes_on_the_results": {"notes": ["The free electrons' plasma energy is 5.06 eV (5.1 across c and 5.0 along c). The mean ε₁ first rises through zero at 1.71 eV, but with an ε₂ of 17 that is too damped to count as a plasmon. The lowest zero that is sharp, or has little loss, is the plasmon at 15.46 eV.", "Up to 8 eV, the mean ε₂ of the transitions between bands has local peaks of 29 at 0.9 eV and 18 at 2.4 eV. It is already over 1 at 0.3 eV, the lowest energy that is looked at, so no onset is given. A clear window, in which it stays under 1 just above the plasmon, is looked for only where the plasmon lies under 5 eV.", "At 633 nm, by axis, ε is 7.3 + 16i across c and −0.87 + 16i along c. Depending on the polarisation, it reflects 45% across c and 51% along c, a contrast of 6 points.", "The absorption of a small sphere of it in water has no strong, clear peak between 0.5 and 5 eV, but rises to 72 μm² per μm³ by 5 eV. The sphere's plasmon needs ε₁ near −3.5 and a small ε₂.", "From 0.72 eV to 1.16 eV, ε₁ is negative for one polarisation and positive for another, and that is the widest of several such stretches. But to count as hyperbolic it has to be larger in size than ε₂ in both, and no such range is 0.05 eV wide. Within that stretch it comes nearest at 1.00 eV, where ε is −5.4 + 28i across c and 5.5 + 37i along c."]}, "run_times": {"this_property": ["Our DFT code, r²SCAN single point with independent-particle optics (5 atoms, 600 k-points, 33 empty bands): 2.7 min on 4 vCPUs (AMD EPYC)."]}}